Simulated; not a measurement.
{"formula": "Zn2SnO4", "space_group": "P4_122", "property": "barrier to an ion's migration", "of": {"ion": "Zn", "charge": 2, "mechanism": "vacancy", "path": "the easiest that leads in all three directions"}, "method": {"name": "r²SCAN in a supercell, on paths from nudged elastic bands in the learned potential PET-MAD", "program": "The DFT code, with UPET 0.3.1 and ASE 3.30 for the paths", "known_error": "For doubly charged ions in crystals without moments we have compared only four barriers with measurements, which plain r²SCAN missed by 0.1 to 0.3 eV, three of them too low."}, "notes": ["The barrier is the least energy, above the lowest form of one isolated vacancy, at which the hops that were found join into one network in three directions. The energy to make the vacancy, its binding to other defects, and zero-point motion are left out.", "The supercell has 56 atoms and repeats every 8.7 Å, with the crystal's lattice held. The vacancy is made by removing Zn²⁺, against a uniform background charge, so no polaron goes with it.", "The potential's own values and the size corrections come from structures that the learned potential PET-MAD relaxed and DFT didn't. The potential was trained on r²SCAN, and has no notion of charge.", "Each energy has its own size correction, for the strain between the defect and its periodic copies, which the potential finds in a cell of 280 atoms. By a sum over point charges, the charge's interaction with its copies makes the barrier too high by about 0.4 eV divided by the static permittivity, which wasn't calculated.", "An element's sites are numbered in the order in which the structure lists them.", "Fixed settings of the search for hops, unless a run says otherwise: BFGS relaxes the defect's forms to 0.015 eV/Å or for 150 steps, whichever comes first. A band starts with 5 to 9 images between its ends, and has springs of 1 eV/Å² and the improved tangent. FIRE moves it to 0.3 eV/Å or for 25 steps, and then, with its top image climbing and looser limits for the others, to 0.04 eV/Å or for 80 steps. A band that passes a resting place is split there. A top image that hasn't settled is then moved on its own, by BFGS. A hop is given up if its ends relax to other places, if over 0.12 eV/Å is left on its top image, or if an atom jumps over 2.2 Å between images. In a larger cell BFGS relaxes each form and saddle to 0.01 eV/Å or for 110 steps, with a saddle kept from moving along its band. Any band still running 120 minutes into the search is stopped, and so is any relaxation at 180 minutes.", "Fixed settings of DFT's correction of a hop: it takes up to 10 quasi-Newton steps, which start from the potential's force constants and move no atom over 0.2 Å. They end once the next is predicted to change the energy by under 0.02 eV, or 0.06 after the last that is allowed, and that change is added. A saddle whose first forces reach 0.15 eV/Å (rms) is also tested by a step off it, if any step is left.", "The values leave out spin–orbit coupling.", "The remaining notes are on the crystal's structure and ground state.", "The gap of an oxide of Zn, Cd, In or tetravalent Sn in r²SCAN is often half the real one."], "caution": "Some of these results are doubtful; see the notes after them.", "structure": {"cell": {"a": 6.133, "c": 8.616}, "sites": [["Zn", "4a", 0, 0.2248, 0], ["Zn", "4c", 0.2539, 0.2539, 0.375], ["Sn", "4b", 0.5, 0.2339, 0], ["O", "8d", 0.0103, 0.2553, 0.756], ["O", "8d", 0.2574, 0.4775, 0.9901]], "relaxed_in": "r²SCAN", "starting_structure": "a calculated one from the Alexandria database"}, "values": {"barrier_in_all_three_directions_eV": 1.79, "hops_calculated_in_DFT": [{"between": "Zn2 and Zn2", "length_Å": 3.71, "direction": "along ⟨201⟩", "saddle_above_the_lowest_form_eV": 1.79}], "neighbours_of_the_moving_ion": {"at_the_limiting_saddle": "3 O at 1.93 to 1.97 Å", "nearest_other_atom_there": "O at 2.47 Å", "nearest_O_there_had_they_not_moved": "1.87 to 2.04 Å", "nearest_O_when_it_is_on_its_lattice_site": "4 at 1.97 to 2.02 Å"}, "size_correction_in_the_barrier_eV": 0.1, "by_the_learned_potential_alone": {"barrier_in_all_three_directions_eV": 1.61, "energies_along_the_limiting_hop_without_size_correction_eV": [0.84, 1.12, 1.4, 1.51, 1.47, 1.51, 1.41, 1.13, 0.84], "limiting_hop_bows_by_Å": 0.0}}, "ground_state": {"method": "r²SCAN", "program": "dft", "energy_above_hull_meV_per_atom": 8, "magnetic_order": "none"}, "notes_on_the_results": {"notes": ["As the potential relaxes it, without DFT, the vacancy is split, with one Zn between two empty sites, Zn1 and Zn1, that lie 2.91 Å apart (that Zn has 4 O at 1.88 to 2.04 Å and 1 Zn at 2.76 Å). It is 0.22 eV higher at Zn1 and 0.95 eV higher at Zn2.", "The path also needs 2 other kinds of hop, with lower saddles, which this calculation left to the potential.", "In the potential, and before any correction for the cell's size, the limiting hop has a resting place on the way, 0.04 eV below the saddle.", "On the potential's vacancy and saddle, r²SCAN found forces of 0.20 eV/Å (rms). Relaxing them in r²SCAN moved atoms by up to 0.19 Å. That took 1 step for the vacancy and 2 steps for the saddle.", "The easiest path, which crosses the crystal along c, takes 0.27 eV, by a calculation that rests partly on structures which only the potential relaxed.", "In the supercell the potential has 0.28 eV for the saddle that limits its own easiest path, and on the same structures, with no atom moved, a second potential, PET-OMat, has 0.29 eV.", "The search follows a limited number of forms and hops, and can miss a lower path. Of 14 candidate hops, 8 were followed to a saddle."]}, "run_times": {"this_property": ["The learned potential PET-MAD, relaxations and nudged elastic bands for a vacancy's hops (55 atoms, at least 8 paths, minima and saddles relaxed again with 279 atoms): 3.5 min on 16 vCPUs (AMD EPYC).", "The learned potential PET-MAD, finite-difference Hessian to precondition DFT's steps, 2 runs (55 atoms): 35 to 55 s each on 4 vCPUs (AMD EPYC).", "r²SCAN single point, 6 runs (55 atoms, 1 k-point, charged cell): 17 to 24 s each on 4 vCPUs (AMD EPYC), summing to 1.9 min.", "Together these used 69 vCPU-minutes."]}}